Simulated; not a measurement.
{"formula": "Hf4Ta2Ga3C3", "space_group": "C2/c", "property": "orbital make-up of the electronic states", "method": {"name": "r²SCAN, with Löwdin's projections of the states", "program": "our DFT code", "known_error": "In our tests on 61 crystals, our DFT code and VASP agreed within 0.05 eV on a centre and 1 point on a share nine times in ten, but another choice of orbitals often changes a share by 10 to 60% of itself, and typically moves a centre by 0.1 eV, or by 0.3 for an early metal's d and 0.7 for a metal's p."}, "notes": ["Our DFT code projects the states on free atoms' orbitals, made orthogonal by Löwdin's method, and our own script averages over energy, so counts and shares are approximate.", "A shell's centre is the mean energy of the middle 80% of its filled states, over all its element's atoms, and its marks are the means around their 10% and 90% points. Its count includes its share of the bonds, so a formally empty shell has one too.", "Energies are from the Fermi level, and states are counted down to −17 eV. A shell may have gaps between its marks, so its centre is a mean and needn't be a level. Weight in a distant band can pull a mark far out, and the centre too.", "Densities of states are of both spins, and are converged to about 5%, except beside narrow peaks and in dips. Those at the Fermi level are averaged over about 0.1 eV, so beside a steep edge they take in its tail.", "The rest of the states lies in shells that aren't named, such as most elements' outer s, or in no orbital, as between the atoms. Most metals' empty p shells aren't projected on, so their neighbours' counts and shares take in part of that weight.", "These states are calculated without spin–orbit coupling, which would split Hf 5d and Ta 5d."], "values": {"filled_shells": {"Hf 5d": {"electrons_per_atom": 2.9, "centre_eV": -3.08, "lower_mark_eV": null, "upper_mark_eV": -0.6}, "Ta 5d": {"electrons_per_atom": 3.8, "centre_eV": -3.2, "lower_mark_eV": null, "upper_mark_eV": -0.7}, "Ga 4s": {"electrons_per_atom": 1.2, "centre_eV": -6.33, "lower_mark_eV": -8.8, "upper_mark_eV": -3.1}, "Ga 4p": {"electrons_per_atom": 2.2, "centre_eV": -2.74, "lower_mark_eV": -7.1, "upper_mark_eV": -1.0}, "C 2p": {"electrons_per_atom": 3.3, "centre_eV": -4.15, "lower_mark_eV": -5.8, "upper_mark_eV": -2.6}}, "states_at_the_fermi_level_per_eV_per_atom": 0.29, "mean_states_per_eV_per_atom_in_ranges_from_the_fermi_level": {"−1.5 to 0 eV": 0.36, "−0.3 to 0 eV": 0.33, "0 to 0.3 eV": 0.25, "0 to 1.5 eV": 0.33}, "shares_at_the_fermi_level_percent": {"Hf 5d": 50, "Ta 5d": 30, "Ga 4p": 11, "C 2p": 3, "Ga 4s": 1, "the rest": 5}, "states_at_the_fermi_level_per_eV_per_atom_of_its_element": {"Hf 5d": 0.43, "Ta 5d": 0.52, "Ga 4s": 0.014, "Ga 4p": 0.13, "C 2p": 0.036}}, "structure": {"cell": {"a": 9.658, "b": 5.579, "c": 14.081, "beta": 103.24}, "sites": [["Hf", "8f", 0.115, 0.0794, 0.0944], ["Hf", "8f", 0.2165, 0.0853, 0.4056], ["Ta", "8f", 0.0575, 0.4149, 0.9169], ["Ga", "4e", 0, 0.8819, 0.25], ["Ga", "8f", 0.1493, 0.4338, 0.2488], ["C", "4c", 0.25, 0.25, 0], ["C", "8f", 0.0824, 0.2525, 0.5]], "relaxed_in": "r²SCAN", "starting_structure": "a calculated one from the Open Quantum Materials Database"}, "ground_state": {"method": "r²SCAN", "program": "our DFT code", "energy_above_hull_meV_per_atom": 0, "magnetic_order": "none"}, "notes_on_the_results": {"notes": ["Part of Hf 5d lies far down, among the s bands, which pull its lower mark down to −8.4 eV, so that isn't given as a value.", "Part of Ta 5d lies far down, among the s bands, which pull its lower mark down to −8.0 eV, so that isn't given as a value.", "Within 1.5 eV of the Fermi level the density of states, per eV and atom and averaged over about 0.1 eV, is highest (0.65) at the lower end of that range. Within 1.5 eV of the Fermi level it is lowest (0.24) at +0.55 eV."]}, "run_times": {"this_property": ["Our DFT code, r²SCAN single point with density of states (24 atoms, 8×8×8 k-mesh, 14×14×14 k-mesh for the density of states): 4.5 min on 16 vCPUs (AMD EPYC)."]}}